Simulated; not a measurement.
{"formula": "FeSn2", "space_group": "I4/mcm", "property": "orbital make-up of the electronic states", "method": {"name": "r²SCAN, with Löwdin's projections of the states", "program": "our DFT code", "known_error": "In our tests on 61 crystals, our DFT code and VASP agreed within 0.05 eV on a centre and 1 point on a share nine times in ten, but another choice of orbitals often changes a share by 10 to 60% of itself, and typically moves a centre by 0.1 eV, or by 0.3 for an early metal's d and 0.7 for a metal's p."}, "notes": ["Our DFT code projects the states on free atoms' orbitals, made orthogonal by Löwdin's method, and our own script averages over energy, so counts and shares are approximate.", "A shell's centre is the mean energy of the middle 80% of its filled states, over all its element's atoms, and its marks are the means around their 10% and 90% points. Its count includes its share of the bonds, so a formally empty shell has one too.", "Energies are from the Fermi level, and states are counted down to −12 eV, or −17 for Sn 5s and Sn 5p. A shell may have gaps between its marks, so its centre is a mean and needn't be a level. Weight in a distant band can pull a mark far out, and the centre too.", "Densities of states are of both spins, and are converged to about 5%, except beside narrow peaks and in dips. Those at the Fermi level are averaged over about 0.1 eV, so beside a steep edge they take in its tail.", "The rest of the states lies in shells that aren't named, such as most elements' outer s, or in no orbital, as between the atoms. Most metals' empty p shells aren't projected on, so their neighbours' counts and shares take in part of that weight.", "These states are calculated without spin–orbit coupling, which would split Sn 5p.", "The remaining notes are on the crystal's structure and ground state.", "r²SCAN puts the magnetic metals Cr, Fe and Co too low in energy beside many of their compounds, so one that has been made can seem unstable, most of all where that element is among its competing phases. r²SCAN puts grey tin, the reference for Sn, about 0.1 eV per atom too far below white tin, the metal (against the real difference in Mehl et al., arXiv:2010.07168). So a metal's formation energy can be about 0.1 eV too high for each Sn atom, as our fit to measured intermetallics also finds, with a wide scatter. That changes its energy above the hull only where elemental Sn is a competing phase.", "r²SCAN can give a metal moments that are too large, or that the real one lacks, and can choose the wrong order."], "structure": {"cell": {"a": 6.589, "c": 5.311}, "sites": [["Fe", "4a", 0, 0, 0.25], ["Sn", "8h", 0.1611, 0.6611, 0]], "relaxed_in": "r²SCAN", "starting_structure": "a measured one from the Crystallography Open Database"}, "values": {"filled_shells": {"Fe 3d": {"electrons_per_atom": 6.8, "centre_eV": -2.61, "lower_mark_eV": -4.3, "upper_mark_eV": -0.8}, "Sn 5s": {"electrons_per_atom": 1.5, "centre_eV": -7.31, "lower_mark_eV": -10.8, "upper_mark_eV": -2.6}, "Sn 5p": {"electrons_per_atom": 2.6, "centre_eV": -3.83, "lower_mark_eV": -8.9, "upper_mark_eV": -0.9}}, "states_at_the_fermi_level_per_eV_per_atom": 0.18, "mean_states_per_eV_per_atom_in_ranges_from_the_fermi_level": {"−1.5 to 0 eV": 0.67, "−0.3 to 0 eV": 0.22, "0 to 0.3 eV": 0.25, "0 to 1.5 eV": 0.68}, "shares_at_the_fermi_level_percent": {"Fe 3d": 45, "Sn 5p": 36, "Sn 5s": 14, "the rest": 4}, "states_at_the_fermi_level_per_eV_per_atom_of_its_element": {"Fe 3d": 0.25, "Sn 5s": 0.039, "Sn 5p": 0.1}}, "ground_state": {"method": "r²SCAN", "program": "our DFT code", "energy_above_hull_meV_per_atom": 124, "magnetic_order": "antiferromagnetic"}, "notes_on_the_results": {"notes": ["Within 1.5 eV of the Fermi level the density of states, per eV and atom and averaged over about 0.1 eV, is highest (1.05) at +1.40 eV. Within 1.5 eV of the Fermi level it is lowest (0.16) at +0.05 eV."]}, "run_times": {"this_property": ["Our DFT code, r²SCAN single point with density of states (12 atoms, 252 k-points, 1,300-point k-mesh for the density of states, spin-polarised): 42 s on 16 vCPUs (AMD EPYC)."]}}